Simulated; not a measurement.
{"property": "adsorption energy", "adsorbate": "Sn(NMe2)4", "adsorbate_name": "tetrakis(dimethylamido)tin", "adsorbate_formula": "C8H24N4Sn", "surface": "bare W(110)", "series": ["Adsorption of the compounds M(NMe2)4 on bare W(110), changing the central atom M", "Adsorption of Sn(NMe2)4 on the close-packed faces of bare metals, changing the metal", "Adsorption of Sn(NMe2)4 on the metals, nitrides and oxides that meet in selective deposition, changing the surface"], "definition": "The energy of the slab with one adsorbate, less those of the relaxed clean slab and the free adsorbate, so that a negative one means binding. It has no zero-point, thermal or spin–orbit term.", "method": "Plane-wave PAW DFT, with a dipole correction and Gaussian smearing of 0.2 eV, extrapolated to none. r²SCAN+rVV10 relaxed the slabs at a cutoff of 570 eV with a Γ-centred 3×3 mesh. rev-vdW-DF2 and vdW-DF2 each relaxed the lowest structure and its references again, with no search of its own (so a looser form may be lower in it) and with the slab scaled to its own lattice, at 510 eV (570 for vdW-DF2). The free adsorbate is in a box, at Γ with 0.01 eV of smearing, relaxed from a conformer that the learned potential OrbMol chose. The DFT code's cutoffs are the middle of a smooth edge, and its single points have its search for lower electronic states. The slab's runs have no spin.", "slab": "The slab was cut from the bulk crystal, with 4 atomic layers. The lowest 2 are held at the bulk's places. Its cell has 64 W, and one adsorbate on one side, which is 0.88 per nm².", "search": "The learned potential PET-MAD with D3 and another learned potential proposed poses from 240 starts and 48 further moves. DFT took a few steps in 16 trials, and went on to relax 3. The search was for the whole molecule, and didn't look for its reactions, whose products may lie much lower. Starts were put in contact, so a barrier may lie between the gas and a structure here.", "known_errors": "Against 16 measured energies of NH₃ and small organic molecules on Cu, Ag, Au and Pt, r²SCAN+rVV10 failed our check. It missed them by 0.22 eV on average (31% of their mean), always binding too strongly, and changes between like cases by 0.22 eV (42%). The other methods' errors in the energies were 11% in rev-vdW-DF2, 34% in vdW-DF2 and 55% in RPBE (4 cases). None of those adsorbates had Sn. Against the RPA on its own structures, on Cu, Ru, Mo and TiN, r²SCAN+rVV10 bound molecules more strongly by 0.42 eV on average (44%, in 38 cases), and atoms and radicals by 0.45 eV (12%, in 17). rev-vdW-DF2 did so by 21% and 13%. In 70 random cases, two searches that were at least as thorough as this one differed by over 0.05 eV in five (by up to 1.2 eV, or about 50%), and in a sixth only one of them found a minimum with the molecule whole. So a lower structure is missed in a few per cent or more. In 25 cases, 1.3 to 2 times the area moved the energy by 0.02 eV on average (1%), and 0.19 at most. On ten metallic faces two more held layers moved CO's and O's energies by 0.06 eV on average (2%), and by 0.13 at most.", "adsorption_energy_eV": {"r²SCAN+rVV10": -3.73, "rev-vdW-DF2": -3.25, "vdW-DF2": -1.91}, "agreement": "The 3 functionals agree on the sign. They span 1.82 eV, or 49% of r²SCAN+rVV10's value.", "lower_product_from_another_start": {"about": "So in r²SCAN+rVV10 the whole adsorbate is at best metastable. The barrier to this wasn't calculated and may be high, and other products may lie lower.", "binding": "It is split into C4H12N2Sn (bonded to the surface's W) and 2 × C2H6N (bonded to the surface's W). Within the adsorbate 2 Sn–N bonds opened.", "energy_from_the_same_zero_eV": {"r²SCAN+rVV10": -6.61, "rev-vdW-DF2": -6.09, "vdW-DF2": -4.49}}, "log10_of_the_desorption_rate_per_s": {"about": "Only an estimate, which takes the binding energy for the barrier. Its prefactor of 1e16 per second is assumed, and could be off by two or three powers of ten. Each 0.1 eV of error in the energy is about another, and r²SCAN+rVV10 mostly binds too strongly, so the true rate is probably higher, and may lie outside the range. A reaction may come first.", "150 °C": {"r²SCAN+rVV10": -28, "range_over_the_functionals": [-28, -7]}, "300 °C": {"r²SCAN+rVV10": -17, "range_over_the_functionals": [-17, -1]}}, "in_r²SCAN+rVV10": {"geometry": {"about": "A bond here is a distance within 0.4 Å of the sum of two covalent radii, or 0.3 Å with H.", "binding": "2 of its N are each bonded to 1 W of the surface; its Sn is bonded to 3 W of the surface; 2 of its H are each bonded to 1 W of the surface.", "bonds_to_the_surface": {"adsorbate N (which had bonds to 2 C and 1 Sn) to surface W": {"ang": [2.23, 2.23], "bond_index_ICOBI": [0.45, 0.45]}, "adsorbate Sn (which had bonds to 4 N) to surface W": {"ang": [2.94, 2.94, 3.4], "bond_index_ICOBI": [0.26, 0.26, null]}, "adsorbate H (which had bonds to 1 C) to surface W": {"ang": [2.14, 2.15], "bond_index_ICOBI": [0.07, 0.07]}}, "height_of_its_lowest_N_over_the_outermost_W_ang": 2.29, "its_most_changed_bonds_free_and_adsorbed_ang": {"Sn–N": [[2.033, 2.275], [2.033, 2.275], [2.033, 2.069], [2.033, 2.069]], "C–H": [[1.102, 1.139], [1.102, 1.139], [1.098, 1.089], [1.091, 1.097]], "C–N": [[1.451, 1.441], [1.451, 1.442], [1.451, 1.457], [1.451, 1.457]]}, "largest_move_in_the_slab_but_for_H_ang": {"W": 0.18}, "shortest_distance_to_its_periodic_images_ang": 4.47}, "parts_of_the_energy_eV": {"straining_the_slab": 0.48, "straining_the_adsorbate": 2.32, "between_its_periodic_images_without_the_slab": -0.03, "joining_the_two_in_those_shapes": -6.5}, "rVV10's_term_within_the_whole_eV": -1.36, "bader_charges_e": {"net_on_the_adsorbate's_atoms": -0.79, "at_its_closest_bonds_before_and_after": {"adsorbate N (which had bonds to 2 C and 1 Sn)": [-1.23, -1.23], "adsorbate H (which had bonds to 1 C)": [-0.03, -0.07], "adsorbate Sn (which had bonds to 4 N)": [2.14, 1.54], "surface W": [-0.06, 0.26]}}, "dipole_of_the_free_adsorbate_debye": 0.0, "work_function_clean_and_covered_eV": [4.99, 3.83], "d_band_centre_of_the_clean_site_from_the_fermi_level_eV": {"W": 0.0}, "structure": {"about": "In Å, from the slab's nearest atom, with z along the outward normal.", "cell_ang": [[10.951, 0.0, 0.0], [-3.65, 10.325, 0.0], [0.0, 0.0, 31.0]], "adsorbate": ["Sn -3.70 -1.31 2.57", "C -0.88 0.04 2.66", "N -2.23 0.41 2.28", "C -2.54 1.70 2.87", "H -0.10 0.61 2.05", "H -0.70 -1.03 2.59", "H -0.63 0.37 3.68", "H -3.53 2.06 2.54", "H -1.80 2.46 2.58", "H -2.57 1.64 3.97", "C -5.29 -1.01 5.14", "N -4.84 -0.30 3.96", "C -5.71 0.82 3.68", "H -4.74 -1.95 5.26", "H -6.37 -1.24 5.11", "H -5.12 -0.41 6.05", "H -5.63 1.59 4.46", "H -5.46 1.29 2.72", "H -6.77 0.53 3.62", "C -1.68 -3.43 3.67", "N -2.55 -2.31 3.96", "C -2.10 -1.60 5.14", "H -1.76 -4.20 4.46", "H -1.94 -3.91 2.72", "H -0.62 -3.15 3.60", "H -2.26 -2.20 6.04", "H -2.64 -0.66 5.26", "H -1.02 -1.38 5.10", "C -4.86 -4.31 2.86", "N -5.18 -3.01 2.28", "C -6.52 -2.64 2.66", "H -3.88 -4.67 2.53", "H -5.61 -5.06 2.57", "H -4.84 -4.25 3.96", "H -6.69 -1.57 2.59", "H -6.77 -2.97 3.68", "H -7.30 -3.21 2.05"], "nearest_atoms_of_the_slab": ["W 0.00 0.00 0.00", "W -7.41 -2.60 0.00", "W -4.66 -2.66 0.14", "W -2.75 0.06 0.14", "W -3.70 -5.21 -0.03", "W -3.71 2.62 -0.03", "W -6.46 -5.21 -0.08", "W -0.95 2.61 -0.08", "W -5.50 0.00 -0.01", "W -1.91 -2.60 -0.01", "W -0.97 -5.16 -0.02", "W -6.43 2.57 -0.02", "W 0.84 -2.60 -0.03", "W -8.25 0.01 -0.03", "W 1.80 2.57 -0.04", "W -9.21 -5.16 -0.04"]}}, "as_the_other_functionals_relaxed_it": {"rev-vdW-DF2": {"lattice_longer_by_percent": 0.3, "binding": "2 of its N are each bonded to 1 W of the surface; its Sn is bonded to 2 W of the surface; 2 of its H are each bonded to 1 W of the surface.", "bond_from_its_N_to_W_ang": 2.23}, "vdW-DF2": {"lattice_longer_by_percent": 2.7, "binding": "2 of its N are each bonded to 1 W of the surface.", "bond_from_its_N_to_W_ang": 2.31}}, "orbital_levels_from_the_vacuum_eV": {"about": "An empty level within 1.2 eV of the vacuum is left out.", "r²SCAN+rVV10": {"free_adsorbate": {"highest_filled": -4.72}}}, "runs_below": "They are those on the slab with its adsorbate, and any that ran out of memory. The references' had like inputs, and are left out with their warnings. The first steps were stopped after six on purpose, which the DFT code can call a failure.", "run_times": ["run in the DFT code that needed more memory, 3 runs: 44 to 167 s each on 8 vCPUs (AMD EPYC, Intel Xeon).", "relaxations with a learned potential, and not DFT (101 atoms): 56 s on one shared H100.", "search for poses with the learned potential PET-MAD-S 1.6.0 and D3 (101 atoms): 1,405 s on 16 vCPUs (AMD EPYC).", "r²SCAN+rVV10 first steps from several poses in the DFT code, 5 runs (101 atoms): 701 to 3,125 s each on 8 vCPUs (AMD EPYC).", "r²SCAN+rVV10 relaxation, 3 runs (101 atoms): 1,624 to 3,519 s each on 8 vCPUs (AMD EPYC).", "r²SCAN+rVV10 single point, 2 runs (101 atoms): 261 to 414 s each on 16 vCPUs (AMD EPYC).", "rev-vdW-DF2 relaxation, 2 runs (101 atoms): 399 to 767 s each on 8 vCPUs (AMD EPYC).", "rev-vdW-DF2 single point, 2 runs (101 atoms): 70 to 80 s each on 16 vCPUs (AMD EPYC).", "vdW-DF2 relaxation, 2 runs (101 atoms): 316 to 630 s each on 16 vCPUs (AMD EPYC).", "vdW-DF2 single point, 2 runs (101 atoms): 80 to 96 s each on 16 vCPUs (AMD EPYC)."]}